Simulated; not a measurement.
{"material": "amorphous Ge₁₆Se₈₄", "family": "infrared chalcogenide glasses", "design": {"base": "Se", "second": "Ge", "second_percent": 16, "third": null, "third_percent": 0, "fourth": null, "fourth_percent": 0}, "nominal_atomic_percent": {"Ge": 16.0, "Se": 84.0}, "method": "One cell of this glass, which learned potentials quenched from the melt and DFT then relaxed. One cell's values scatter about the glass's. The melts were cooled under a load, which was chosen to bring six trial glasses near their measured densities. So fast a quench leaves more disorder than a real glass has, and the composition may really crystallise or unmix. VASP then calculated the cells in r²SCAN+rVV10 at one k-point, without spin. A cell counts as relaxed if no force is over 0.15 eV/Å. A learned potential proposes how the ions follow a strain or a field, and directions in which it slides are pinned. That can leave one cell's modulus a fifth too high. The moduli are Voigt's averages, an upper bound. Neighbours are counted within 0.4 Å of the sum of their covalent radii but not across four-membered rings, and their means are over the atoms. The mean bond length averages each kind of bond's median. The formation energy is from the elements' crystals and molecules, whose runs had their own cutoff and k-meshes, with no correction. The electrons' responses are plain r²SCAN's. The spectrum is of independent electrons on a finer mesh, with the empty bands raised by HSE06's shift. Tauc's line is fitted where α is 100,000 to 400,000 per cm. The index is at 1550 nm, from that spectrum alone. The index leaves out the defects' absorption, below the Tauc gap or under 0.25 eV in r²SCAN. A nearly gapless cell's index can be a fifth from the others'.", "check_against_measurements": {"summary": "Against measurements on chalcogenide films and glasses, this method's mean error, and its root-mean-square error in a change, were: density 3% low and 4% (32 cases, and 1 with no value); Young's modulus 14% low and 20% (32 cases); index 7% high and 11% (18 cases); dielectric constant κ 4% high and 24% (8 cases, and 2 with no value); Tauc gap 22% low and 29% (27 cases). Over amorphous materials of all sorts, they were 1% high and 2% for 50 bond lengths, and 1% high and 13% for 53 coordination numbers. Between like materials the Tauc gap did no better than predicting no change. There were too few cases to judge dielectric constant κ. No formation energy or thermal conductivity was compared.", "properties": {"density": {"bar": "met", "least_change_taken_as_resolved": "10%"}, "Young's modulus": {"bar": "missed, with an error in a change of 20%, against a bar of 13% and 44% for predicting no change", "least_change_taken_as_resolved": "22%"}, "refractive index": {"bar": "missed, with an error in a change of 11%, against a bar of 3.5% and 22% for predicting no change", "least_change_taken_as_resolved": "13%"}, "mean bond length": {"bar": "missed, with an error in a change of 2.7% among films, against a bar of 2% and 22% for predicting no change", "least_change_taken_as_resolved": "4%"}, "mean coordination number": {"bar": "missed, with an error in a change of 13% (15% among films), against a bar of 10% and 69% for predicting no change", "least_change_taken_as_resolved": "17%"}}, "failed": {"Tauc gap, between like materials": "an error in a change of 29%, against a bar of 9% and 24% for predicting no change"}}, "atoms_in_the_cell": {"Ge": 16, "Se": 84}, "density_g_per_cm3": 4.251, "youngs_modulus_gpa": 13.391, "mean_coordination": 2.32, "mean_bond_length_angstrom": 2.373, "formation_energy_ev_per_atom": -0.061, "static_dielectric_constant": 8.231, "refractive_index": 2.557, "tauc_gap_ev": 1.711, "bulk_modulus_gpa": 11.724, "shear_modulus_gpa": 5.113, "electronic_dielectric_constant": 6.508, "hse06_gap_between_levels_at_gamma_ev": 1.925, "failures": [], "structure_from_the_learned_potential": {"cubic_cell_side_angstrom": 14.547, "positions_angstrom": {"Ge": [[1.07, 9.018, 8.914], [5.917, 6.236, 3.309], [3.78, 2.579, 12.035], [4.134, 7.582, 8.228], [3.99, 0.452, 6.817], [10.786, 13.126, 11.646], [7.876, 8.802, 1.75], [9.012, 1.087, 13.608], [0.657, 3.62, 12.891], [12.195, 10.502, 9.647], [6.532, 13.443, 6.295], [1.208, 2.626, 6.145], [11.131, 8.819, 0.209], [12.667, 7.684, 7.512], [7.667, 11.738, 3.567], [12.74, 9.543, 2.734]], "Se": [[7.84, 6.439, 1.97], [13.825, 12.389, 4.479], [5.734, 9.852, 1.657], [5.627, 0.774, 5.134], [9.081, 14.179, 10.364], [9.454, 1.74, 11.353], [4.502, 4.821, 12.277], [12.393, 10.764, 0.713], [4.866, 2.876, 1.794], [11.269, 5.65, 13.073], [0.035, 8.897, 6.804], [14.1, 4.64, 2.136], [12.565, 14.358, 4.22], [7.854, 3.563, 6.446], [9.556, 6.911, 5.803], [1.247, 12.669, 0.942], [4.102, 7.493, 2.397], [10.962, 9.259, 8.073], [9.016, 9.778, 3.583], [13.681, 0.661, 13.394], [2.243, 13.49, 6.259], [8.901, 13.611, 6.388], [6.365, 0.966, 1.722], [7.098, 11.081, 11.488], [4.688, 5.957, 6.587], [5.712, 7.575, 10.003], [10.212, 13.564, 13.913], [2.145, 6.921, 9.341], [1.498, 5.027, 3.561], [12.958, 2.865, 12.842], [1.76, 10.158, 3.684], [2.77, 11.027, 1.758], [1.703, 2.76, 10.937], [11.776, 14.212, 2.048], [12.977, 13.673, 10.826], [1.745, 1.956, 3.908], [9.287, 2.626, 2.549], [12.915, 3.133, 3.502], [12.182, 7.787, 12.896], [5.478, 3.954, 3.81], [7.066, 10.814, 9.166], [3.785, 9.652, 7.098], [3.104, 2.507, 7.619], [5.323, 13.689, 8.314], [0.539, 11.784, 13.472], [13.802, 0.663, 1.152], [6.519, 4.447, 13.503], [9.52, 5.543, 11.491], [13.763, 1.565, 6.922], [6.797, 12.006, 1.403], [8.884, 9.326, 14.22], [1.473, 6.725, 0.26], [11.905, 6.548, 5.58], [0.962, 5.998, 12.677], [7.958, 2.481, 8.474], [8.883, 13.734, 4.038], [0.835, 4.991, 5.777], [6.675, 0.657, 13.98], [12.115, 10.742, 4.681], [7.557, 8.512, 8.945], [11.844, 4.249, 8.806], [6.215, 3.459, 9.746], [9.673, 3.06, 0.219], [6.261, 7.313, 5.411], [10.762, 4.112, 3.552], [14.091, 9.452, 10.678], [4.066, 12.717, 12.802], [7.736, 6.302, 12.805], [10.669, 10.77, 11.47], [8.85, 5.518, 7.488], [0.3, 8.456, 3.006], [1.983, 12.813, 11.832], [12.607, 12.655, 8.733], [5.366, 1.438, 10.727], [1.975, 14.105, 4.022], [11.42, 7.614, 2.24], [3.319, 1.381, 14.036], [3.855, 6.235, 0.4], [13.341, 2.467, 9.047], [1.703, 2.891, 0.395], [6.015, 11.409, 5.237], [2.731, 10.7, 8.914], [12.999, 6.225, 9.41], [5.007, 10.571, 12.345]]}}, "structure_relaxed_by_dft": {"cubic_cell_side_angstrom": 14.495, "positions_angstrom": {"Ge": [[1.1, 8.873, 8.846], [5.856, 6.221, 3.384], [3.741, 2.579, 11.972], [4.18, 7.389, 8.291], [4.207, 0.539, 6.747], [10.857, 13.14, 11.522], [7.687, 8.75, 1.737], [8.999, 1.139, 13.501], [0.608, 3.655, 12.791], [12.197, 10.41, 9.591], [6.769, 13.492, 6.301], [1.277, 2.606, 6.1], [10.876, 8.807, 0.139], [12.596, 7.676, 7.404], [7.623, 11.686, 3.571], [12.521, 9.474, 2.687]], "Se": [[7.699, 6.374, 1.94], [13.777, 12.25, 4.386], [5.539, 9.786, 1.798], [5.875, 0.837, 5.066], [9.201, 14.223, 10.205], [9.488, 1.83, 11.247], [4.408, 4.83, 12.285], [12.087, 10.769, 0.736], [4.937, 2.911, 1.742], [11.271, 5.605, 12.924], [0.037, 8.887, 6.74], [13.948, 4.682, 2.26], [12.609, 14.296, 4.172], [7.911, 3.554, 6.408], [9.502, 6.962, 5.717], [1.02, 12.565, 1.028], [4.029, 7.446, 2.443], [10.883, 9.212, 8.034], [8.916, 9.682, 3.54], [13.709, 0.651, 13.285], [2.454, 13.505, 6.162], [9.144, 13.595, 6.26], [6.405, 0.924, 1.702], [7.035, 11.443, 11.456], [5.045, 5.785, 6.752], [5.66, 7.467, 10.154], [10.23, 13.578, 13.789], [2.102, 6.725, 9.232], [1.422, 5.074, 3.641], [12.881, 2.784, 12.638], [1.593, 9.963, 3.765], [2.595, 11.004, 1.927], [1.676, 2.795, 10.848], [11.762, 14.226, 2.005], [13.08, 13.598, 10.722], [1.823, 2.015, 3.855], [9.2, 2.59, 2.575], [12.837, 3.097, 3.594], [11.902, 7.846, 12.709], [5.157, 3.989, 3.82], [6.79, 10.793, 9.212], [3.914, 9.43, 7.095], [3.243, 2.576, 7.5], [5.58, 13.85, 8.327], [0.396, 11.593, 13.516], [13.726, 0.821, 1.102], [6.45, 4.44, 13.487], [9.502, 5.329, 11.406], [13.879, 1.406, 6.933], [6.588, 12.002, 1.498], [8.619, 9.318, 14.126], [1.512, 6.679, 0.288], [11.851, 6.586, 5.445], [0.905, 6.048, 12.65], [8.024, 2.556, 8.477], [8.97, 13.634, 3.912], [0.782, 4.966, 5.86], [6.67, 0.693, 13.888], [12.046, 10.651, 4.699], [7.486, 8.537, 9.154], [11.765, 4.195, 8.512], [6.224, 3.473, 9.751], [9.567, 3.097, 0.249], [6.236, 7.379, 5.448], [10.653, 4.042, 3.65], [14.036, 9.226, 10.606], [3.914, 12.685, 13.0], [7.765, 6.201, 12.766], [10.648, 10.775, 11.381], [8.837, 5.562, 7.425], [0.118, 8.351, 2.906], [1.89, 12.594, 11.884], [12.733, 12.528, 8.651], [5.33, 1.433, 10.673], [2.18, 14.111, 3.938], [11.26, 7.513, 2.095], [3.248, 1.367, 13.951], [3.904, 6.133, 0.448], [13.315, 2.484, 8.943], [1.694, 2.939, 0.331], [6.12, 11.423, 5.377], [2.822, 10.495, 8.895], [12.846, 6.157, 9.266], [5.146, 10.695, 12.599]]}}, "run_times": ["melt and quench on a learned NEP in LAMMPS, and an anneal on PET-MAD-S 1.6, 6 runs (100 atoms): 1,034 to 1,225 s each on 4 vCPUs (AMD EPYC).", "r²SCAN+rVV10 relaxation in VASP, 6 runs (100 atoms): 461 to 2,660 s each on 16 vCPUs (AMD EPYC, Intel Xeon).", "r²SCAN response to a field in VASP, 4 runs (100 atoms): 1,039 to 2,802 s each on 16 vCPUs (AMD EPYC, Intel Xeon).", "r²SCAN+rVV10 force constants in VASP, 4 runs (100 atoms): 502 to 746 s each on 16 vCPUs (AMD EPYC, Intel Xeon).", "r²SCAN+rVV10 elastic constants in VASP, 6 runs (100 atoms): 768 to 1,265 s each on 16 vCPUs (AMD EPYC, Intel Xeon).", "HSE06 levels in VASP, 4 runs (100 atoms): 193 to 287 s each on 16 vCPUs (AMD EPYC, Intel Xeon).", "r²SCAN optical spectrum in VASP, 4 runs (100 atoms): 425 to 730 s each on 16 vCPUs (AMD EPYC, Intel Xeon)."]}